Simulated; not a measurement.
{"formula": "IO3", "space_group": "P-1", "property": "relaxed structure and formation energy", "method": {"name": "r²SCAN+rVV10", "program": "our DFT code", "known_error": "On layered crystals in our tests, it missed measured formation enthalpies by 0.08 eV per atom and volumes by 1.9% on average. Its competing phases and elements may have used any of our builds. Put on one zero, their energies agreed within 0.13 meV per atom in nine of ten, but about one magnetic run in fifty ended in another state."}, "notes": ["A learned potential took the relaxation's first steps, and DFT finished it. No distortion of lower symmetry was looked for, except any that an order of spins or orbitals brings, so the crystal may be unstable against one.", "The values with spin–orbit coupling rest on a further run, with no atom moved. All the others leave it out. In our tests on six compounds, our DFT code and VASP differed by 0.01 eV per atom on average in the coupling's effect on the formation energy.", "The hull is built from a list of measured and predicted phases of these elements, in the same method. Most of those were relaxed by a learned potential and then loosely by DFT, which in a few left the potential's cell as it was.", "A label such as I1 counts that element's sites, in the structure's order.", "The formation energy is relative to solid I₂ and O₂ molecules.", "The gap in r²SCAN+rVV10 is typically 20 to 30% too narrow, by our tests."], "values": {"formation_energy_eV_per_atom": -0.149, "energy_above_hull_meV_per_atom": 113, "cohesive_energy_eV_per_atom": 2.65, "band_gap_eV": 2.5, "gap_is_direct": false, "least_direct_gap_eV": 2.57, "density_g_per_cm3": 5.42, "volume_Å3_per_atom": 13.4, "magnetic_order": "none", "formation_energy_with_spin_orbit_eV_per_atom": -0.13, "band_gap_with_spin_orbit_eV": 2.49, "least_direct_gap_with_spin_orbit_eV": 2.57, "dimensions_of_bonding": 2, "is_polar": false, "nearest_neighbours_Å": {"I–O": 1.75}, "neighbours": {"I1": "6 O at 1.81 to 1.96 Å [IO₆ octahedron, angles 78 to 102°]", "I2": "5 O (1 at 1.75, 2 at 1.99 to 2.00 and 2 at 2.25 to 2.27 Å)", "O1": "1 I at 1.75 Å", "O2 and O3": "2 I at 1.92 to 2.00 Å (129° apart)", "O4": "2 I at 1.96 Å (102° apart)", "O5 and O6": "2 I (1 at 1.81 to 1.82 and 1 at 2.25 to 2.27 Å) (129 to 131° apart)"}, "lowest_mixture_of_other_formulas": [{"formula": "I2O5", "space_group": "P2_1/c", "share_of_atoms": 0.875, "formation_energy_eV_per_atom": -0.289, "structure_is_from": "the Materials Project"}, {"formula": "O2", "space_group": "C2/m", "share_of_atoms": 0.125, "formation_energy_eV_per_atom": -0.068, "structure_is_from": "the Materials Project"}], "energy_above_that_mixture_meV_per_atom": 113}, "structure": {"cell": {"a": 4.98, "b": 6.718, "c": 6.768, "alpha": 97.29, "beta": 96.67, "gamma": 104.88}, "sites": [["I", "2i", 0.0033, 0.1704, 0.1711], ["I", "2i", 0.2065, 0.3431, 0.7214], ["O", "2i", 0.1529, 0.6947, 0.3541], ["O", "2i", 0.2049, 0.0445, 0.6996], ["O", "2i", 0.2123, 0.366, 0.0195], ["O", "2i", 0.2238, 0.9817, 0.0853], ["O", "2i", 0.2569, 0.6869, 0.7997], ["O", "2i", 0.2658, 0.2901, 0.3931]], "relaxed_in": "r²SCAN+rVV10", "before_relaxation": {"source": "a calculated one from the Materials Project", "space_group": "P-1", "cell": {"a": 5.094, "b": 6.731, "c": 6.771, "alpha": 97.63, "beta": 95.86, "gamma": 105.24}, "sites": [["I", "2i", 0.002, 0.1707, 0.1709], ["I", "2i", 0.2014, 0.3419, 0.7208], ["O", "2i", 0.1492, 0.6972, 0.3506], ["O", "2i", 0.2005, 0.0448, 0.6993], ["O", "2i", 0.208, 0.365, 0.0181], ["O", "2i", 0.2185, 0.9837, 0.0831], ["O", "2i", 0.2515, 0.687, 0.7974], ["O", "2i", 0.2576, 0.2908, 0.3913]]}}, "notes_on_the_results": {"notes": ["Through its 6 O, I1 shares an edge with 1 I, and corners with 4 I (I–O–I 129 to 131°). Through its 5 O, I2 shares corners with 4 I (I–O–I 129 to 131°).", "The strongest bonds, judged by their lengths, form layers, and the shortest contact between those is O–O at 2.82 Å.", "Learned potentials relaxed some other structures of this formula and put them higher, and DFT didn't calculate them. The nearest is in space group P6_322, and is estimated to lie about 125 meV per atom higher.", "The relaxed crystal is itself among the listed phases, one from the Materials Project, and the Materials Project or the COD lists a sample in its space group.", "No moments survive from a start with parallel spins.", "The band gap is indirect, from a point near k = (0.34, 0.27, −0.24) to a point near k = (0, 0.4, 0.4). The least direct gap lies at a point near k = (0, 0.4, 0.4). Here k is in the reciprocal axes of the conventional cell."]}, "run_times": {"relaxation_and_ground_state": ["Our DFT code, r²SCAN+rVV10 single point (16 atoms, 45 k-points, spin-polarised): 8 s on 16 vCPUs (AMD EPYC).", "Our DFT code, r²SCAN+rVV10 single point (16 atoms, 36 k-points): 11 s on 4 vCPUs (AMD EPYC).", "Our DFT code, r²SCAN+rVV10 relaxation, 2 runs (16 atoms): 13 s (45 k-points, 12 steps) and 16 s (200 k-points, 2 steps) on 16 vCPUs (AMD EPYC).", "Our DFT code, r²SCAN+rVV10 single point with band energies, 2 runs (16 atoms, 48 k-points): 8 s (bands at 75 k-points) and 13 s (bands at 186 k-points) on 16 vCPUs (AMD EPYC).", "Our DFT code, r²SCAN+rVV10+SOC single point with band energies (16 atoms, 36 k-points, bands at 16 k-points): 21 s on 16 vCPUs (AMD EPYC).", "Together these used 22 vCPU-minutes."]}}